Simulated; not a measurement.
{"formula": "ZrO2", "space_group": "Pca2_1", "property": "barrier to an ion's migration", "of": {"ion": "O", "charge": -2, "mechanism": "vacancy", "path": "the easiest that leads in all three directions"}, "method": {"name": "r²SCAN in a supercell, on paths from nudged elastic bands in the learned potential PET-MAD", "program": "The DFT code, with UPET 0.3.1 and ASE 3.30 for the paths", "known_error": "For doubly charged ions in crystals without moments we have compared only four barriers with measurements, which plain r²SCAN missed by 0.1 to 0.3 eV, three of them too low."}, "notes": ["The barrier is the least energy, above the lowest form of one isolated vacancy, at which the hops that were found join into one network in three directions. The energy to make the vacancy, its binding to other defects, and zero-point motion are left out.", "The supercell has 48 atoms and repeats every 8.9 Å, with the crystal's lattice held. The vacancy is made by removing O²⁻, against a uniform background charge, so no polaron goes with it.", "The potential's own values come from structures that the learned potential PET-MAD relaxed and DFT didn't. The potential was trained on r²SCAN, and has no notion of charge.", "Within one search, any second potential only recalculates the energies, with no atom moved, and its figures aren't given here.", "An element's sites are numbered in the order in which the structure lists them.", "Fixed settings of the search for hops, unless a run says otherwise: BFGS relaxes the defect's forms to 0.015 eV/Å or for 150 steps, whichever comes first. A band starts with 5 to 9 images between its ends, and has springs of 1 eV/Å² and the improved tangent. FIRE moves it to 0.3 eV/Å or for 25 steps, and then, with its top image climbing and looser limits for the others, to 0.04 eV/Å or for 80 steps. A band that passes a resting place is split there. A top image that hasn't settled is then moved on its own, by BFGS. A hop is given up if its ends relax to other places, if over 0.12 eV/Å is left on its top image, or if an atom jumps over 2.2 Å between images. In a larger cell BFGS relaxes each form and saddle to 0.01 eV/Å or for 110 steps, with a saddle kept from moving along its band. Any band still running 120 minutes into the search is stopped, and so is any relaxation at 180 minutes.", "Fixed settings of DFT's correction of a hop: it takes up to 10 quasi-Newton steps, which start from the potential's force constants and move no atom over 0.2 Å. They end once the next is predicted to change the energy by under 0.02 eV, or 0.06 after the last that is allowed, and that change is added. A saddle whose first forces reach 0.15 eV/Å (rms) is also tested by a step off it.", "The remaining notes are on the crystal's structure and ground state.", "The gap in r²SCAN is typically 20 to 30% too narrow, by our tests."], "caution": "Some of these results are doubtful; see the notes after them.", "values": {"barrier_in_all_three_directions_eV": 0.75, "hops_calculated_in_DFT": [{"between": "O1 and O1", "length_Å": 2.83, "direction": "along ⟨102⟩", "saddle_above_the_lowest_form_eV": 0.62}, {"between": "O1 and O2", "length_Å": 2.54, "saddle_above_the_lowest_form_eV": 0.64}, {"between": "O1 and O1", "length_Å": 2.73, "direction": "in the ab plane", "saddle_above_the_lowest_form_eV": 0.68}, {"between": "O1 and O2", "length_Å": 2.84, "saddle_above_the_lowest_form_eV": 0.75}], "energy_above_the_lowest_form_eV": {"O1": 0.0, "O2": 0.25}, "neighbours_of_the_moving_ion": {"at_the_limiting_saddle": "2 Zr at 1.97 to 2.09 Å and 6 O at 2.62 to 2.93 Å", "nearest_other_atom_there": "Zr at 2.99 Å", "nearest_Zr_there_had_they_not_moved": "1.81 to 2.15 Å", "nearest_Zr_when_it_is_on_its_lattice_site": "4 at 2.13 to 2.27 Å"}, "by_the_learned_potential_alone": {"barrier_in_all_three_directions_without_size_correction_eV": null, "energies_along_the_limiting_hop_without_size_correction_eV": [0.0, 0.34, 0.73, 0.92, 0.54, 0.31, 0.32, 0.37, 0.44, 0.41], "limiting_hop_bows_by_Å": 0.3}}, "structure": {"cell": {"a": 5.287, "b": 5.073, "c": 5.098}, "sites": [["Zr", "4a", 0.0306, 0.2335, 0], ["O", "4a", 0.1341, 0.4322, 0.3584], ["O", "4a", 0.2294, 0.9636, 0.7512]], "relaxed_in": "r²SCAN", "starting_structure": "a calculated one from the Materials Project"}, "ground_state": {"method": "r²SCAN", "program": "dft", "energy_above_hull_meV_per_atom": 17, "magnetic_order": "none"}, "notes_on_the_results": {"notes": ["As the potential relaxes it in this supercell, without DFT, the vacancy is lowest at O1. It is 0.31 eV higher at O2.", "The barrier isn't corrected for the strain between the defect and its periodic copies, which is often worth 0.1 eV. The potential's correction, from a cell of 288 atoms (14.7 Å), wasn't applied, since the potential is too far from r²SCAN here. By a sum over point charges, the charge's interaction with its copies makes the barrier too high by about 0.8 eV divided by the static permittivity, which wasn't calculated.", "In the potential, and before any correction for the cell's size, the limiting hop has a resting place on the way, 0.61 eV below the saddle.", "On the potential's vacancy and saddle, r²SCAN found forces of 0.13 eV/Å (rms). Relaxing them in r²SCAN moved atoms by up to 0.16 Å. That took 1 step for the vacancy and 1 step for the saddle.", "The easiest path, which crosses the crystal along c, takes 0.62 eV, by a calculation that rests partly on structures which only the potential relaxed.", "The potential's own barrier has no value, since the top of a hop that may decide the barrier changes from 0.68 to 0.51 eV between supercells of 48 and 288 atoms. Taken as they stand, its energies give 0.92 eV in this supercell.", "The search follows a limited number of forms and hops, and can miss a lower path. Of 16 candidate hops, 7 were followed to a saddle.", "The remaining notes are on the crystal's structure and ground state.", "The crystal lies 17 meV per atom above another structure of this formula, a measured one (COD 2300296) in space group P2_1/c."]}, "run_times": {"this_property": ["The learned potential PET-MAD, relaxations and nudged elastic bands for a vacancy's hops (47 atoms, at least 7 paths, minima and saddles relaxed again with 287 atoms): 15 min on 16 vCPUs (AMD EPYC).", "The learned potential PET-MAD, finite-difference Hessian to precondition DFT's steps, 6 runs (47 atoms): 27 to 60 s each on 4 vCPUs, summing to 4.8 min.", "r²SCAN single point, 13 runs (47 atoms, 1 k-point, charged cell): 7 to 24 s each on 4 vCPUs, summing to 3.0 min.", "Together these used 4.6 vCPU-hours."]}}